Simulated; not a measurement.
{"formula": "La2Si3O9", "space_group": "C2/m", "property": "elastic stiffness", "method": {"name": "r²SCAN, from the stresses under strains of about 1% with the atoms relaxed, at 0 K", "program": "dft", "known_error": "In our tests of r²SCAN on semiconductors and insulators without moments, the bulk modulus was typically 6% from the measured one (167 crystals), and the shear modulus 4%, mostly too high (57)."}, "notes": ["The constants are the independent ones, in Voigt's notation, with x along a and y in the plane of a and b.", "The first three moduli are a polycrystal's, as Hill's means of Reuss's and Voigt's bounds, and they give the sound speeds and the Debye temperature. The hydrostatic bulk modulus is a single crystal's, in the limit of zero pressure. The minimum conductivity is Cahill's estimate of what vibrations alone would carry in the same solid fully disordered, at high temperature, and isn't the crystal's.", "An elastically stable crystal can still have unstable vibrations.", "The remaining notes are on the crystal's structure and ground state.", "The gap in r²SCAN is typically 20 to 30% too narrow, by our tests."], "caution": "The crystal's structure or ground state is in some doubt; see the notes after the results.", "structure": {"cell": {"a": 16.622, "b": 5.489, "c": 7.393, "beta": 111.34}, "sites": [["La", "4i", 0.1135, 0, 0.7141], ["La", "4i", 0.2102, 0, 0.3297], ["Si", "4g", 0, 0.2367, 0], ["Si", "4i", 0.3314, 0, 0.9566], ["Si", "4i", 0.4316, 0, 0.5732], ["O", "4h", 0, 0.2976, 0.5], ["O", "4i", 0.0222, 0, 0.1703], ["O", "4i", 0.2635, 0, 0.7374], ["O", "4i", 0.2877, 0, 0.1154], ["O", "4i", 0.4762, 0, 0.8238], ["O", "8j", 0.1083, 0.254, 0.0135], ["O", "8j", 0.1436, 0.2792, 0.4876]], "relaxed_in": "r²SCAN", "starting_structure": "a calculated one from the Alexandria database"}, "values": {"bulk_modulus_GPa": 169, "shear_modulus_GPa": 83.4, "young_modulus_GPa": 215, "poisson_ratio": 0.29, "elastically_stable": true, "elastic_constants_GPa": {"C11": 357, "C12": 127, "C13": 128, "C22": 300, "C23": 104, "C33": 210, "C44": 74.0, "C55": 91.4, "C66": 94.4, "C15": -34.3, "C25": -1.0, "C35": -19.2, "C46": 11.8}, "density_g_per_cm3": 5.35, "hydrostatic_bulk_modulus_GPa": 162, "bulk_modulus_bounds_GPa": [162, 176], "shear_modulus_bounds_GPa": [80.9, 85.9], "universal_anisotropy_index": 0.39, "bulk_over_shear_modulus": 2.03, "young_moduli_along_x_y_z_GPa": [256, 232, 150], "linear_compressibilities_along_x_y_z_per_TPa": [1.11, 1.7, 3.35], "longitudinal_sound_speed_km_per_s": 7.24, "transverse_sound_speed_km_per_s": 3.95, "mean_sound_speed_km_per_s": 4.4, "debye_temperature_K": 586, "minimum_lattice_thermal_conductivity_W_per_m_K": 1.7}, "ground_state": {"method": "r²SCAN", "program": "dft", "energy_above_hull_meV_per_atom": 72, "magnetic_order": "none"}, "notes_on_the_results": {"notes": ["The remaining notes are on the crystal's structure and ground state.", "Another structure of this formula, one from the Materials Project in space group P6_3/m, lies 29 meV per atom below the crystal."]}, "run_times": {"this_property": ["r²SCAN relaxation in a fixed cell for the elastic constants, 9 runs (28 atoms, 64 k-points): from 13 s (3 steps) to 35 s (6 steps) on 16 vCPUs (AMD EPYC), summing to 3.8 min."]}}